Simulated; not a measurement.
{"formula": "InCrTe2", "space_group": "P-3m1", "property": "plasma frequency and Fermi velocity", "method": {"name": "r²SCAN+rVV10", "program": "The DFT code and BoltzTraP2 26.3.1", "known_error": "In our tests on 28 metals, its plasma frequencies missed the measured ones by 13% in the median and were mostly too high, most of all in the magnets Fe and FeSn, at 1.7 and 2.6 times the measured."}, "notes": ["BoltzTraP2 interpolated the bands from 296 irreducible k-points. The sums over the Fermi surface are at 300 K, without spin–orbit coupling. The plasma frequency is Drude's, unscreened. All electrons are taken to have one mean free path λ, which isn't calculated. Correlations that make electrons heavier are left out.", "These are the figures of the magnetic order that is given, and can change much with that order.", "The remaining notes are on the crystal's structure and ground state.", "r²SCAN+rVV10 can give a metal moments that are too large, or that the real one lacks, and can choose the wrong order.", "r²SCAN puts the magnetic metals Cr, Fe and Co too low in energy beside many of their compounds, so this crystal's energy above the hull may be too high."], "values": {"plasma_frequency_eV": 2.26, "rms_fermi_velocity_1e5_m_per_s": 4.13, "resistivity_times_mean_free_path_1e-16_ohm_m2": 43.9, "lowest_plasma_frequency_eV": 2.0, "highest_plasma_frequency_eV": 2.38, "resistivity_times_mean_free_path_along_best_axis_1e-16_ohm_m2": 37.3, "resistivity_times_mean_free_path_along_worst_axis_1e-16_ohm_m2": 67.8}, "structure": {"cell": {"a": 4.086, "c": 7.61}, "sites": [["In", "1a", 0, 0, 0], ["Cr", "1b", 0, 0, 0.5], ["Te", "2d", "1/3", "2/3", 0.3061]], "relaxed_in": "r²SCAN+rVV10", "starting_structure": "a guess, made by putting other elements into another crystal's structure, and relaxing or resizing it with learned potentials"}, "ground_state": {"method": "r²SCAN+rVV10", "program": "dft", "energy_above_hull_meV_per_atom": 63, "magnetic_order": "antiferromagnetic"}, "notes_on_the_results": {"notes": ["The plasma frequency is 2.38 eV in the ab plane and 2.00 along c, with a root mean square of 2.26. On their own k-mesh, these sums have 0.32 states per eV and atom at the Fermi level.", "The resistivity times λ is 37.3 × 10⁻¹⁶ Ω m² in the ab plane and 67.8 along c, with a harmonic mean of 43.9."]}, "run_times": {"this_property": ["r²SCAN+rVV10 single point with band energies, 5 runs (8 atoms, 1,280 k-points, spin-polarised): from 23 s (bands at 122 k-points) to 35 s (bands at 320 k-points) on 16 vCPUs, summing to 2.4 min.", "BoltzTraP2, band interpolation and Boltzmann transport, 3 runs (8 atoms, 8 bands): from 4 s (49 irreducible k-points) to 6 s (122 irreducible k-points) on 4 vCPUs (AMD EPYC), summing to 15 s.", "Together these used 39 vCPU-minutes."]}}